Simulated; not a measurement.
{"formula": "Ca2NiAgN", "space_group": "P4/mmm", "property": "relaxed structure and formation energy", "method": {"name": "r²SCAN", "program": "dft", "known_error": "On magnetic metals in our tests, it missed measured formation enthalpies by 0.08 eV per atom and volumes by 2% on average. Its competing phases and elements may have used any of our builds. Put on one zero, their energies agreed within 0.13 meV per atom in nine of ten, but about one magnetic run in fifty ended in another state."}, "notes": ["A learned potential took the relaxation's first steps, and DFT finished it. No distortion of lower symmetry was looked for, except any that an order of spins or orbitals brings, so the crystal may be unstable against one.", "The hull is built from a list of measured and predicted phases of these elements, in the same method. Most of those were relaxed by a learned potential and then loosely by DFT, which in a few left the potential's cell as it was.", "In our tests the cohesive energies of 22 transition metals missed by 0.4 eV per atom on average, and a compound carries its elements' errors in proportion.", "The states at the Fermi level are averaged over about 0.1 eV.", "Our list of phases has no other structure of this formula, so none was compared."], "caution": "Some of these results are doubtful; see the notes after them.", "structure": {"cell": {"a": 5.013, "c": 3.608}, "sites": [["Ca", "2e", 0, 0.5, 0.5], ["Ni", "1a", 0, 0, 0], ["Ag", "1c", 0.5, 0.5, 0], ["N", "1b", 0, 0, 0.5]], "relaxed_in": "r²SCAN", "before_relaxation": {"source": "a calculated one from the Alexandria database", "space_group": "P4/mmm", "cell": {"a": 5.062, "c": 3.623}, "sites": [["Ca", "2e", 0, 0.5, 0.5], ["Ni", "1a", 0, 0, 0], ["Ag", "1c", 0.5, 0.5, 0], ["N", "1b", 0, 0, 0.5]]}}, "values": {"formation_energy_eV_per_atom": -0.548, "energy_above_hull_meV_per_atom": 35, "cohesive_energy_eV_per_atom": 3.84, "band_gap_eV": 0.0, "states_at_fermi_level_per_eV_per_atom": 0.38, "unenhanced_sommerfeld_coefficient_mJ_per_K2_per_mol_of_atoms": 0.89, "density_g_per_cm3": 4.77, "volume_Å3_per_atom": 18.14, "magnetic_order": "antiferromagnetic", "kind_of_order_is_decided_in_this_method": true, "net_moment_μB_per_formula_unit": 0.0, "dimensions_of_bonding": 3, "is_polar": false, "nearest_neighbours_Å": {"Ni–N": 1.8, "Ca–N": 2.51, "Ca–Ag": 3.09}, "neighbours": {"Ca": "2 N at 2.51 Å (180° apart), 4 Ni at 3.09 Å and 4 Ag at 3.09 Å", "Ni": "2 N at 1.80 Å (180° apart), 8 Ca at 3.09 Å and 4 Ag at 3.55 Å", "Ag": "8 Ca at 3.09 Å, 4 Ni at 3.55 Å and 2 Ag at 3.61 Å", "N": "2 Ni at 1.80 Å (180° apart) and 4 Ca at 2.51 Å [NNi₂Ca₄ octahedron]"}, "shortest_distances_of_other_pairs_Å": {"Ca–Ca": 3.55, "Ni–Ni": 3.61}, "lowest_mixture_of_other_formulas": [{"formula": "CaNiN", "space_group": "P4_2/mmc", "share_of_atoms": 0.367, "formation_energy_eV_per_atom": -0.76, "structure_is_from": "the Materials Project"}, {"formula": "CaAg2", "space_group": "Imma", "share_of_atoms": 0.3, "formation_energy_eV_per_atom": -0.28, "structure_is_from": "the Materials Project"}, {"formula": "Ca2N", "space_group": "R-3m", "share_of_atoms": 0.233, "formation_energy_eV_per_atom": -0.897, "structure_is_from": "the Materials Project"}, {"formula": "Ca2Ni7", "space_group": "R-3m", "share_of_atoms": 0.1, "formation_energy_eV_per_atom": -0.105, "structure_is_from": "the Materials Project"}], "energy_above_that_mixture_meV_per_atom": 35}, "notes_on_the_results": {"notes": ["The formation energy is relative to fcc Ca, ferromagnetic fcc Ni, fcc Ag and N₂ molecules.", "DFT often gives a metal weak moments that the real one lacks, so this one's may not be real."]}, "run_times": {"relaxation_and_ground_state": ["The learned potential PET-OMat, first guess at the structure, which DFT may not use (5 atoms): 9 s on 4 vCPUs (AMD EPYC).", "r²SCAN single point, 13 runs: from 7 s (5 atoms, 350 k-points, light settings) to 38 s (10 atoms, 450 k-points, spin-polarised) on 4 vCPUs (AMD EPYC), summing to 3.1 min.", "r²SCAN single point (20 atoms, 128 k-points, spin-polarised, light settings): 24 s on 16 vCPUs (AMD EPYC).", "r²SCAN relaxation (5 atoms, 432 k-points, spin-polarised, 11 steps): 39 s on 4 vCPUs (AMD EPYC).", "r²SCAN single point (10 atoms, 192 k-points, spin-polarised, light settings): 53 s on 4 vCPUs (AMD EPYC).", "r²SCAN single point with band energies (10 atoms, 450 k-points, bands at 138 k-points, spin-polarised): 25 s on 16 vCPUs (AMD EPYC).", "Together these used 32 vCPU-minutes."]}}